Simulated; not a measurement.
{"reaction": "Co(CO)2(NO)(py) → Co(CO)(NO)(py) + CO", "what": "Loss of CO from dicarbonyl(nitrosyl)(pyridine)cobalt as a neutral molecule, in the gas", "ligands": {"CO": "carbonyl", "NO": "nitrosyl", "py": "pyridine"}, "about": "Each species is calculated as one uncharged molecule in vacuum, in its lowest form found, whatever its form in a real solid, liquid or vapour. Molecules are chosen to fill series, and some have never been made.", "series": ["Loss of CO from Co(CO)2(NO)Z (Z neutral) as a neutral molecule, in the gas"], "method": {"program": "The DFT code, in Gaussian basis sets, with all electrons and scalar relativity (X2C).", "structures": "Shapes, conformers and spins were searched with the learned potential OrbMol-v2. The lowest few of each spin were then relaxed in PBE0-D3(BJ), which also gave the harmonic vibrations. That used x2c-TZVPPall on C and H, and the energies' basis on other atoms.", "energies": "Single points on those structures, each with a search for lower electronic states, in x2c-TZVPPall (quadruple zeta from K on) with added diffuse functions, and with no counterpoise correction. Open shells are unrestricted, and so is a singlet where that lowers it. Each species has the spin that is lowest in ωB97M-V, which is the main method. ωB97M(2) is a double hybrid. Its second-order term can fail badly for a partly filled d shell, above all in the first row.", "thermal_terms": "An ideal gas at 1 bar, of rigid rotors with PBE0-D3(BJ)'s unscaled harmonic vibrations. The entropy of modes under about 100 cm⁻¹ is damped by Grimme's formula. Only one conformer counts, so entropies and free energies of floppy molecules are rough. All the methods share these terms, and the spin–orbit shift.", "charges_and_bond_orders": "Intrinsic charges and spin populations come from the DFT code's own form of intrinsic atomic orbitals, and bond orders are Wiberg–Mayer indices in similar orbitals.", "spin_orbit_coupling": "Only degenerate radicals' first-order lowering is counted, from their PBE0 orbitals, or for a free atom from the DFT code's built-in PBE atom."}, "check_against_measurements": "On 25 measured binding enthalpies of neutral ligands (mostly CO on transition metals, and amines and ethers on group 13), ωB97M-V is off by a mean of 13 kJ/mol (12%), and misses the marks that were set beforehand. Its changes between like molecules are 52% off, and 23 of the 27 clear ones have the right sign. The other methods' mean errors are PBE0-D3(BJ) 14% (a miss), r²SCAN-D4 17% (a miss), ωB97M(2) 27% (a miss), CCSD(T) 9.9% on 18. CCSD(T)'s leaves out 2 cases with a free Cu atom or opposed spins, withheld by a rule made after this check showed that such values can be far off.", "check_of_the_search": "Of 139 random reactions that were searched again, with 2.5 times the effort and other random starts, 0 of 263 species and 2 of 32 saddles came out over 4 kJ/mol lower. The largest fall in a barrier was 41 kJ/mol (13%). The reaction enthalpies moved by a mean of 0.1 kJ/mol (0.04%). That leaves out 1 whose repeat hadn't ended.", "doubts": ["Some of these results are doubtful; see the notes after them."], "products_less_reactants": {"enthalpy_at_298_K_kJ_per_mol": {"ωB97M-V": 99.3, "PBE0-D3(BJ)": 125.6, "r²SCAN-D4": 168.2, "ωB97M(2)": 184.3}, "agreement": "The 4 values agree on its sign. They span 85 kJ/mol, or 86% of ωB97M-V's.", "no_value": {"CCSD(T)": "A species has opposed spins, which this run wasn't set up to hold."}, "its_parts_kJ_per_mol": {"ωB97M-V electronic energy": 105.8, "spin–orbit shift": 0.0, "PBE0-D3(BJ) zero-point energy": -9.6, "heating to 298 K": 3.0}, "PBE0-D3(BJ)_entropy_at_298_K_J_per_mol_K": 159, "ωB97M-V_Gibbs_energy_at_1_bar_kJ_per_mol": {"298 K": 52, "500 K": 19, "700 K": -14}, "D3(BJ)_dispersion's_part_of_PBE0's_value_kJ_per_mol": 9.3}, "the_broken_bond_in_PBE0-D3(BJ)": {"ligand": "CO", "distances_Å": {"Co–C": 1.798}, "bond_order": 0.75, "relaxed_force_constant_N_per_m": 234, "ligand's_intrinsic_charge_e": -0.22, "ligand's_Bader_charge_e": -0.21, "electronic_energy_to_part_the_unrelaxed_fragments_kJ_per_mol": 168, "their_relaxation_afterwards_kJ_per_mol": {"the rest": -35, "the ligand": -2}}, "ceilings_on_the_rate": {"method": "A rough ceiling, as no path was searched: the equilibrium constant, times the rate at which the two products would rejoin if every collision of hard spheres 5 Å across did so, and at most kT/h. A barrier to rejoining, a change of spin or the need to line up makes the real rate lower, perhaps by powers of ten. It's the forward rate alone, in the high-pressure limit, so a small molecule at a reactor's pressure can be far slower, and a surface far faster. The rates aren't checked against measurements, and an error of 10 kJ/mol changes one 8-fold at 300 °C. The methods share their entropies, whose error can be tenfold too, and isn't in the spread.", "200 °C": {"log10_of_the_rate_per_s": {"ωB97M-V": 7.3, "PBE0-D3(BJ)": 4.4, "r²SCAN-D4": -0.3, "ωB97M(2)": -2.1}, "spread_across_methods_in_powers_of_ten": 9.4, "in_ωB97M-V": {"set_by": "the products' parting", "ΔH_kJ_per_mol": 98, "log10_of_the_prefactor_of_exp(−ΔH/RT)_per_s": 18.2}}, "300 °C": {"log10_of_the_rate_per_s": {"ωB97M-V": 9.2, "PBE0-D3(BJ)": 6.8, "r²SCAN-D4": 2.9, "ωB97M(2)": 1.5}, "spread_across_methods_in_powers_of_ten": 7.8, "in_ωB97M-V": {"set_by": "the products' parting", "ΔH_kJ_per_mol": 97, "log10_of_the_prefactor_of_exp(−ΔH/RT)_per_s": 18.1}}, "400 °C": {"log10_of_the_rate_per_s": {"ωB97M-V": 10.5, "PBE0-D3(BJ)": 8.5, "r²SCAN-D4": 5.2, "ωB97M(2)": 3.9}, "spread_across_methods_in_powers_of_ten": 6.6, "in_ωB97M-V": {"set_by": "the products' parting", "ΔH_kJ_per_mol": 96, "log10_of_the_prefactor_of_exp(−ΔH/RT)_per_s": 18.0}}}, "species": [{"species": "Co(CO)2(NO)(py)", "name": "dicarbonyl(nitrosyl)(pyridine)cobalt", "formula": "C7H5CoN2O3", "spin": "singlet", "⟨S²⟩_in_ωB97M-V": 0.981, "starts_relaxed": {"by the learned potential": 24, "by DFT, until clearly higher": 3}, "in_PBE0-D3(BJ)": {"bonds_to_the_centre": [{"ligand": "CO", "count": 2, "distances_Å": {"Co–C": 1.798}, "bond_order": 0.75, "relaxed_force_constant_N_per_m": 234, "ligand's_intrinsic_charge_e": -0.22}, {"ligand": "NO", "count": 1, "distances_Å": {"Co–N": 1.686}, "bond_order": 0.91, "relaxed_force_constant_N_per_m": 289, "ligand's_intrinsic_charge_e": -0.42}, {"ligand": "py", "count": 1, "distances_Å": {"Co–N": 2.048}, "bond_order": 0.23, "relaxed_force_constant_N_per_m": 109, "ligand's_intrinsic_charge_e": 0.11}], "angles_degrees": {"C–Co–C": [103], "C–Co–N": [101, 119], "N–Co–N": [112]}, "centre's_charge_e": {"intrinsic": 0.75, "Bader": 0.8}, "centre's_intrinsic_spin_population": 1.29, "dipole_moment_D": 6.5, "highest_filled_level_eV": -5.79, "orbital_gap_eV": 3.96, "zero_point_energy_kJ_per_mol": 301.4, "entropy_at_298_K_J_per_mol_K": 481, "strongest_harmonic_infrared_bands_[cm⁻¹,km/mol]": [[476, 42], [717, 48], [1847, 998], [2087, 1169], [2138, 593]], "atoms_Å": "Co 0.000 0.000 0.000; C -1.043 -1.083 -0.986; O -1.688 -1.735 -1.663; C -1.093 1.384 0.354; O -1.770 2.285 0.518; N 1.564 0.321 -0.540; O 2.631 0.560 -0.953; C 1.164 -1.294 2.373; C 1.247 -1.959 3.582; C 0.078 -2.319 4.230; C -1.132 -1.996 3.638; C -1.125 -1.331 2.427; N -0.001 -0.982 1.797; H 2.054 -0.996 1.834; H 2.218 -2.186 4.001; H 0.108 -2.840 5.179; H -2.074 -2.253 4.102; H -2.050 -1.061 1.933"}}, {"species": "Co(CO)(NO)(py)", "name": "carbonyl(nitrosyl)(pyridine)cobalt", "formula": "C6H5CoN2O2", "spin": "singlet", "⟨S²⟩_in_ωB97M-V": 1.254, "starts_relaxed": {"by the learned potential": 24, "by DFT, until clearly higher": 1}, "in_PBE0-D3(BJ)": {"bonds_to_the_centre": [{"ligand": "CO", "count": 1, "distances_Å": {"Co–C": 1.759}, "bond_order": 0.96, "relaxed_force_constant_N_per_m": 290, "ligand's_intrinsic_charge_e": -0.28}, {"ligand": "NO", "count": 1, "distances_Å": {"Co–N": 1.69}, "bond_order": 0.93, "relaxed_force_constant_N_per_m": 272, "ligand's_intrinsic_charge_e": -0.48}, {"ligand": "py", "count": 1, "distances_Å": {"Co–N": 2.018}, "bond_order": 0.25, "relaxed_force_constant_N_per_m": 118, "ligand's_intrinsic_charge_e": 0.12}], "angles_degrees": {"C–Co–N": [111, 122], "N–Co–N": [125]}, "centre's_charge_e": {"intrinsic": 0.64, "Bader": 0.76}, "centre's_intrinsic_spin_population": 1.53, "dipole_moment_D": 8.48, "highest_filled_level_eV": -5.3, "orbital_gap_eV": 3.02, "zero_point_energy_kJ_per_mol": 278.4, "entropy_at_298_K_J_per_mol_K": 443, "strongest_harmonic_infrared_bands_[cm⁻¹,km/mol]": [[462, 35], [718, 54], [1490, 28], [1821, 778], [2079, 1021]], "atoms_Å": "Co 0.000 0.000 0.000; C -1.515 0.302 -0.841; O -2.546 0.390 -1.335; N 0.181 -1.262 1.109; O 0.167 -2.196 1.827; C 1.314 2.055 -1.689; C 2.348 2.819 -2.197; C 3.637 2.575 -1.757; C 3.844 1.575 -0.821; C 2.756 0.860 -0.358; N 1.507 1.091 -0.783; H 0.292 2.205 -2.010; H 2.136 3.589 -2.928; H 4.469 3.154 -2.138; H 4.833 1.346 -0.448; H 2.867 0.071 0.374"}}, {"species": "CO", "name": "carbon monoxide", "formula": "CO", "smiles": "[C-]#[O+]", "spin": "singlet"}], "notes_on_the_results": {"doubts": ["Without the double hybrid the functionals' values of the reaction energy still span 69 kJ/mol, and no CCSD(T) decides between them.", "In ωB97M-V, Co(CO)2(NO)(py) is a mixture of spins (⟨S²⟩ is 0.98, against 0.00 for a pure singlet), and its energy isn't corrected for that.", "The DFT code warned of Co(CO)2(NO)(py) in r²SCAN-D4 (changed spin), so that method's value is less sure.", "In ωB97M-V, Co(CO)(NO)(py) is a mixture of spins (⟨S²⟩ is 1.25, against 0.00 for a pure singlet), and its energy isn't corrected for that."]}, "run_times": ["search over shapes, conformers and spins, with the learned potential OrbMol-v2, 3 runs (2 to 18 atoms): 11 to 153 s each on 4 vCPUs (AMD EPYC, Intel Xeon).", "PBE0-D3(BJ) relaxations and vibrations, in the DFT code, 2 runs (16 to 18 atoms): 888 to 1,955 s each on 8 vCPUs (AMD EPYC).", "single points in four functionals, with PBE0's charges and bond orders, in the DFT code, 2 runs (16 to 18 atoms): 705 to 950 s each on 8 vCPUs (AMD EPYC).", "PBE0-D3(BJ) relaxations and vibrations, in the DFT code (2 atoms): 6 s on 4 vCPUs (AMD EPYC).", "single points in four functionals, with PBE0's charges and bond orders, in the DFT code (2 atoms): 9 s on 4 vCPUs (AMD EPYC).", "CCSD(T) in a triple-zeta basis, and MP2 in a quadruple-zeta one, in the DFT code, 2 runs (18 atoms): 72 to 86 s each on one H100.", "CCSD(T) in a triple-zeta basis, and MP2 in a quadruple-zeta one, in the DFT code (16 atoms): 2,111 s on 16 vCPUs (AMD EPYC).", "CCSD(T) in a triple-zeta basis, and MP2 in a quadruple-zeta one, in the DFT code (2 atoms): 3 s on 4 vCPUs (AMD EPYC).", "PBE0-D3(BJ) single points of the two unrelaxed fragments, in the DFT code (16 atoms): 94 s on 8 vCPUs (AMD EPYC)."]}